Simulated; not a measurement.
{"material": "amorphous SiO₂/largely crystalline HfO₂ with an oxide layer of 50% Ce and 50% Gd", "family": "dipole layers between amorphous silica and largely crystalline hafnia", "design": {"dopant": "Ce", "codopant": "Gd", "share": 50}, "added_cations_1e14_per_cm2": {"Ce": 3.63, "Gd": 3.63}, "method": "Learned potentials made this structure. NEP89 quenched the two films, and PET-MAD relaxed them, and then, with every mass set to 25 u, melted the middle of the stack at 5000 K, held it at 3200 K for 4.5 ps, cooled it to 1400 K in 9 ps and then to 100 K, and relaxed it. r²SCAN in VASP at 420 eV (PAW, Γ point, dipole correction) then relaxed it for up to 12 steps, towards 0.12 eV/Å. Atoms tagged 0 stayed where the potentials put them, and those tagged 2 moved as one body. A threshold shift is the vacuum step of a blank, which is the same stack with a layer of HfO₂, less this stack's. The learned potential is poor for open 4f shells, so it melted Y in place of Gd, and only the DFT relaxation tells the two apart. There Gd is trivalent, with its 4f electrons held in the core, so their levels are left out of the gap. Our DFT code has no PAW file of Eu, Gd or Yb with 4f in the core, so VASP calculated these cells. The undoped ones are our DFT code's.", "check_against_measurements": "This method missed its check: for six elements, differences between mean shifts were 0.32 V off, where 0.25 was allowed and predicting no change gives 0.44. That supports a large change's direction, and not its size. The other quantities are unchecked. No measured shift was compared for Ce. Measured with Gd alone, in other stacks: about −0.35 V from a cap of unknown dose, though +0.11 V without the gate's silicon overlayer (Caraveo-Frescas et al., Applied Physics Letters, 2012).", "limits": "There is no silicon channel, gate metal or fixed charge, and the layer was put at the interface by hand. The potentials have no explicit long-range electrostatics. PET-MAD's energies favour large dipoles more than r²SCAN's do, so it probably exaggerates differences between layers. The slab's free faces can set its gap. The melt's height is fixed by an assumed volume for each oxide, which the added thickness mostly repeats.", "note": "This is one small glass. Its step scatters from glass to glass by 0.6 to 1.2 V, depending on the layer, so only the mean of many is a prediction. A state's shares are of its weight inside VASP's PAW spheres, and another division would give other shares.", "zero_of_the_shifts": "The blank only adds HfO₂ to HfO₂, which should shift nothing, yet its vacuum step lies 0.26 ± 0.05 V from that of the stack with no layer, for an unknown cause. So the zero of these shifts is unsure by about that much, and those from the blank were mostly more negative than the measured ones.", "threshold_shift_of_all_cells_V": {"mean": -0.372, "standard_error": 0.061, "cells": 125, "mean_from_the_stack_with_no_layer": -0.116}, "r2SCAN": {"vacuum_step_hafnia_less_silica_eV": -1.186, "slab_gap_eV": 1.208, "highest_filled_state_shares": {"O": 0.94, "Si": 0.0, "Hf": 0.06, "Ce": 0.0, "Gd": 0.0}, "lowest_empty_state_shares": {"O": 0.01, "Si": 0.0, "Hf": 0.0, "Ce": 0.99, "Gd": 0.0}, "threshold_shift_V": -0.104, "largest_force_left_eV_per_angstrom": 0.128, "dopants": {"Ce": {"effective_coordination_number": 4.43, "oxygen_bond_angstrom": 2.201, "share_of_its_oxygens_on_Si": 0.5, "share_of_its_oxygens_on_Hf": 0.61}, "Gd": {"effective_coordination_number": 5.73, "oxygen_bond_angstrom": 2.331, "share_of_its_oxygens_on_Si": 0.33, "share_of_its_oxygens_on_Hf": 0.83}}, "Si_O_Si_bridges": 39, "oxygens_on_one_Si": 18, "O_O_bonds": 0}, "structure_from_the_learned_potentials": {"cell_angstrom": [10.5, 10.5, 30.0], "elements": "O Si O Si O O O Si Si Si Si O O O O O O O Si O O O O O O O O Si Si O O O Si Si Si Si O O O O O Si O Si Si O O Si O O O Si Si Si O O Si O O O O O O O O O O Si Si O O Si O O O Hf Hf O O O O Hf Hf O O Hf O O O Hf Hf O Hf O O O O O O Hf Hf Hf O Hf Hf O O O O O O O O O Hf Hf Hf O O O O Hf Hf O O O Hf O O Hf O Hf Hf O Hf O O O O Hf O O O O Ce O O Gd O O Ce O Gd Gd Gd O O O O O O O Ce O O Ce", "tags": "0001110010001000011100110010001011000011000011100001111111001111101111101221112211222212211111211122221112111111111222212222221111212121221222221111111111111111111111", "positions_angstrom": [[5.39, 8.342, 6.047], [2.246, 3.444, 6.131], [2.34, 6.485, 8.115], [3.583, 9.108, 10.998], [8.941, 4.502, 10.965], [9.444, 6.714, 12.404], [1.194, 2.421, 5.413], [0.856, 8.887, 6.63], [7.468, 4.551, 10.266], [4.861, 2.137, 6.746], [2.404, 6.354, 6.486], [0.125, 1.775, 7.738], [9.867, 9.203, 10.547], [1.341, 10.381, 6.192], [5.27, 7.155, 8.363], [6.27, 3.005, 6.758], [5.158, 4.375, 8.606], [5.681, 4.896, 15.202], [2.841, 1.563, 10.855], [7.174, 6.02, 13.486], [3.773, 2.955, 5.838], [7.704, 4.504, 8.641], [8.272, 0.146, 13.345], [3.098, 8.438, 15.214], [3.962, 6.274, 6.117], [1.108, 8.76, 8.227], [2.4, 8.119, 10.353], [6.443, 4.4, 7.61], [5.823, 9.786, 6.661], [7.312, 9.922, 6.072], [7.599, 10.486, 10.747], [1.628, 7.661, 5.891], [7.805, 6.788, 12.206], [4.587, 0.684, 17.124], [0.986, 2.712, 8.718], [5.941, 8.342, 9.218], [6.418, 5.698, 6.618], [5.719, 9.681, 8.29], [3.889, 2.792, 10.655], [0.308, 2.208, 13.845], [4.353, 1.982, 8.297], [0.433, 1.247, 6.235], [5.031, 0.62, 6.187], [8.786, 10.09, 6.625], [1.919, 1.922, 13.909], [5.025, 8.514, 10.55], [3.088, 9.083, 12.522], [1.553, 7.498, 9.129], [9.752, 8.802, 6.362], [9.444, 0.815, 5.773], [1.853, 4.984, 5.796], [3.146, 6.977, 14.48], [10.454, 5.005, 10.508], [5.955, 6.346, 14.488], [2.486, 1.578, 12.419], [3.446, 0.124, 10.431], [7.223, 9.998, 12.277], [4.589, 6.837, 13.702], [0.121, 3.906, 9.366], [8.699, 10.322, 8.24], [7.551, 8.262, 9.422], [7.042, 6.002, 10.933], [8.398, 2.886, 15.113], [0.417, 6.516, 9.911], [1.557, 1.824, 9.928], [2.088, 3.343, 7.73], [3.267, 5.897, 15.692], [8.517, 9.592, 9.719], [4.983, 3.033, 9.512], [6.392, 3.284, 10.435], [7.408, 8.356, 12.288], [5.295, 6.881, 6.761], [2.847, 5.384, 19.807], [7.747, 0.534, 24.582], [7.419, 9.284, 22.769], [10.27, 5.93, 20.458], [9.507, 0.988, 18.028], [0.812, 7.616, 20.964], [10.188, 0.539, 24.532], [4.891, 9.29, 22.573], [9.226, 7.582, 19.476], [4.007, 3.846, 15.97], [1.057, 4.034, 23.058], [2.496, 4.032, 24.584], [4.938, 7.538, 24.531], [8.893, 5.784, 24.158], [1.254, 7.594, 17.108], [7.747, 4.034, 24.587], [2.17, 2.284, 22.77], [1.657, 3.832, 19.088], [9.212, 1.158, 14.738], [2.732, 4.238, 17.425], [7.332, 6.594, 19.31], [6.249, 3.578, 20.853], [2.497, 0.533, 24.584], [3.76, 0.298, 20.51], [8.046, 5.887, 17.525], [0.991, 0.273, 20.964], [7.419, 2.285, 22.771], [3.642, 5.783, 24.159], [3.643, 9.282, 24.158], [6.307, 4.035, 23.059], [6.781, 8.484, 18.435], [9.912, 6.676, 17.125], [10.177, 9.324, 20.359], [2.169, 9.284, 22.77], [4.378, 1.812, 15.972], [6.24, 7.456, 20.933], [8.907, 0.358, 19.863], [0.666, 4.124, 20.887], [5.75, 10.392, 12.748], [8.462, 2.674, 18.403], [8.446, 5.119, 20.267], [3.819, 7.885, 19.565], [4.965, 2.048, 20.357], [1.056, 0.534, 23.059], [8.893, 2.284, 24.16], [10.188, 4.039, 24.528], [10.142, 2.291, 22.574], [1.786, 6.687, 13.623], [7.748, 7.534, 24.584], [1.057, 7.534, 23.056], [8.892, 9.284, 24.158], [2.497, 7.532, 24.582], [10.141, 9.293, 22.572], [10.141, 5.793, 22.573], [2.155, 0.684, 19.388], [0.249, 9.388, 14.024], [0.693, 2.085, 18.686], [7.216, 9.002, 16.599], [2.169, 5.782, 22.77], [4.426, 6.281, 20.52], [6.307, 7.534, 23.058], [3.087, 2.549, 19.695], [6.306, 0.533, 23.058], [8.12, 0.392, 16.513], [7.42, 5.783, 22.772], [10.188, 7.539, 24.529], [2.53, 3.343, 14.468], [3.642, 2.283, 24.16], [4.892, 2.29, 22.576], [4.937, 4.038, 24.531], [4.938, 0.535, 24.53], [4.891, 5.792, 22.574], [7.364, 3.858, 16.715], [0.88, 4.677, 11.794], [6.406, 7.558, 15.465], [8.338, 2.718, 20.593], [9.166, 8.396, 16.492], [5.369, 1.027, 18.512], [1.272, 9.563, 16.122], [5.361, 9.997, 16.288], [4.251, 10.078, 14.187], [5.391, 9.424, 20.064], [2.97, 6.536, 17.834], [5.509, 5.812, 18.982], [5.525, 3.603, 17.383], [6.382, 0.732, 20.97], [0.541, 9.924, 18.572], [2.359, 0.608, 14.739], [0.085, 0.848, 16.244], [10.115, 5.464, 15.565], [0.493, 8.395, 12.297], [0.407, 5.469, 18.555], [3.087, 0.102, 17.589], [0.448, 4.776, 13.831]]}, "structure_after_r2SCAN": {"cell_angstrom": [10.5, 10.5, 30.0], "elements": "O Si O Si O O O Si Si Si Si O O O O O O O Si O O O O O O O O Si Si O O O Si Si Si Si O O O O O Si O Si Si O O Si O O O Si Si Si O O Si O O O O O O O O O O Si Si O O Si O O O Hf Hf O O O O Hf Hf O O Hf O O O Hf Hf O Hf O O O O O O Hf Hf Hf O Hf Hf O O O O O O O O O Hf Hf Hf O O O O Hf Hf O O O Hf O O Hf O Hf Hf O Hf O O O O Hf O O O O Ce O O Gd O O Ce O Gd Gd Gd O O O O O O O Ce O O Ce", "tags": "0001110010001000011100110010001011000011000011100001111111001111101111101221112211222212211111211122221112111111111222212222221111212121221222221111111111111111111111", "positions_angstrom": [[5.39, 8.342, 6.047], [2.246, 3.444, 6.131], [2.34, 6.485, 8.115], [3.558, 9.111, 11.002], [8.926, 4.486, 10.96], [9.279, 6.658, 12.459], [1.194, 2.421, 5.413], [0.856, 8.887, 6.63], [7.449, 4.527, 10.26], [4.861, 2.137, 6.746], [2.404, 6.354, 6.486], [0.125, 1.775, 7.738], [9.818, 9.206, 10.535], [1.341, 10.381, 6.192], [5.27, 7.155, 8.363], [6.27, 3.005, 6.758], [5.158, 4.375, 8.606], [5.347, 4.873, 15.16], [2.812, 1.582, 10.869], [6.91, 6.032, 13.465], [3.773, 2.955, 5.838], [7.704, 4.504, 8.641], [7.999, 0.187, 13.331], [2.82, 8.507, 15.127], [3.962, 6.274, 6.117], [1.108, 8.76, 8.227], [2.407, 8.112, 10.327], [6.443, 4.4, 7.61], [5.823, 9.786, 6.661], [7.312, 9.922, 6.072], [7.514, 10.47, 10.724], [1.628, 7.661, 5.891], [7.645, 6.778, 12.226], [4.182, 0.707, 17.014], [0.986, 2.712, 8.718], [5.941, 8.342, 9.218], [6.418, 5.698, 6.618], [5.719, 9.681, 8.29], [3.876, 2.795, 10.658], [-0.046, 2.25, 13.684], [4.353, 1.982, 8.297], [0.433, 1.247, 6.235], [5.031, 0.62, 6.187], [8.786, 10.09, 6.625], [1.563, 1.982, 13.813], [4.998, 8.516, 10.54], [2.931, 9.074, 12.485], [1.553, 7.498, 9.129], [9.752, 8.802, 6.362], [9.444, 0.815, 5.773], [1.853, 4.984, 5.796], [2.883, 7.017, 14.466], [10.436, 5.006, 10.494], [5.651, 6.32, 14.44], [2.374, 1.624, 12.424], [3.429, 0.142, 10.47], [7.032, 9.984, 12.231], [4.287, 6.786, 13.643], [0.121, 3.906, 9.366], [8.699, 10.322, 8.24], [7.546, 8.246, 9.415], [6.993, 5.971, 10.916], [8.038, 2.995, 15.054], [0.391, 6.533, 9.912], [1.541, 1.825, 9.928], [2.088, 3.343, 7.73], [2.978, 5.934, 15.686], [8.471, 9.601, 9.709], [4.972, 3.024, 9.509], [6.39, 3.247, 10.414], [7.298, 8.354, 12.257], [5.295, 6.881, 6.761], [2.53, 5.121, 19.742], [7.222, 0.436, 24.439], [6.894, 9.186, 22.625], [9.801, 5.833, 20.327], [9.079, 0.922, 17.924], [0.303, 7.525, 20.836], [9.663, 0.441, 24.388], [4.366, 9.192, 22.429], [8.872, 7.487, 19.202], [3.591, 3.867, 15.887], [0.532, 3.936, 22.914], [1.972, 3.935, 24.44], [4.413, 7.44, 24.387], [8.368, 5.686, 24.014], [0.838, 7.628, 16.943], [7.222, 3.936, 24.443], [1.645, 2.186, 22.626], [1.225, 3.728, 18.978], [8.842, 1.286, 14.688], [2.229, 4.127, 17.274], [6.925, 6.588, 19.102], [5.687, 3.581, 20.739], [1.972, 0.435, 24.44], [3.287, 0.208, 20.354], [7.695, 5.82, 17.361], [0.516, 0.181, 20.83], [6.894, 2.187, 22.627], [3.117, 5.685, 24.015], [3.118, 9.184, 24.014], [5.782, 3.937, 22.915], [6.402, 8.476, 18.306], [9.511, 6.744, 17.082], [9.739, 9.245, 20.214], [1.644, 9.186, 22.626], [3.992, 1.799, 15.803], [5.838, 7.309, 20.784], [8.45, 0.23, 19.717], [0.144, 4.023, 20.729], [5.524, 10.333, 12.639], [8.027, 2.599, 18.306], [7.978, 5.075, 20.076], [3.412, 7.637, 19.51], [4.481, 1.973, 20.24], [0.531, 0.436, 22.915], [8.368, 2.186, 24.016], [9.663, 3.941, 24.384], [9.617, 2.193, 22.43], [1.521, 6.71, 13.612], [7.223, 7.436, 24.44], [0.532, 7.436, 22.912], [8.368, 9.186, 24.015], [1.972, 7.434, 24.438], [9.616, 9.195, 22.428], [9.616, 5.695, 22.429], [1.691, 0.607, 19.263], [0.015, 9.299, 13.929], [0.219, 2.009, 18.597], [6.823, 9.029, 16.483], [1.644, 5.684, 22.626], [4.146, 6.002, 20.342], [5.782, 7.436, 22.914], [2.614, 2.432, 19.558], [5.781, 0.435, 22.914], [7.711, 0.433, 16.387], [6.895, 5.685, 22.628], [9.663, 7.441, 24.385], [2.131, 3.406, 14.402], [3.117, 2.185, 24.016], [4.367, 2.192, 22.432], [4.412, 3.94, 24.387], [4.413, 0.438, 24.386], [4.366, 5.695, 22.43], [6.892, 3.81, 16.712], [0.841, 4.73, 11.802], [6.062, 7.556, 15.402], [7.914, 2.666, 20.51], [8.759, 8.428, 16.401], [4.942, 1.04, 18.406], [0.92, 9.576, 15.999], [5.003, 10.032, 16.203], [3.953, 10.257, 14.121], [4.919, 9.296, 19.958], [2.417, 6.437, 17.826], [5.198, 5.724, 18.721], [5.006, 3.528, 17.313], [5.897, 0.677, 20.844], [0.122, 9.853, 18.44], [1.923, 0.658, 14.658], [-0.321, 0.876, 16.149], [9.867, 5.536, 15.513], [0.415, 8.336, 12.239], [0.133, 5.504, 18.461], [2.68, 0.112, 17.458], [0.084, 4.845, 13.766]]}, "run_times": ["melt and quench of 2 cells with the learned potential PET-MAD, 64 runs (166 atoms): 2,301 to 6,951 s each on 4 vCPUs (AMD EPYC, Intel Xeon).", "r²SCAN relaxation in VASP, 128 runs (166 atoms): 1,410 to 22,341 s each on 16 vCPUs (AMD EPYC, Intel Xeon).", "HSE06 single point in VASP, 4 runs (166 atoms): 1,555 to 2,785 s each on 16 vCPUs (AMD EPYC, Intel Xeon)."]}